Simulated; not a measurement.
{"formula": "LuPd3", "space_group": "Pm-3m", "property": "relaxed structure and ground state", "method": {"name": "vdW-DF2", "program": "VASP 6.6.1", "in_general": "The crystal is relaxed with density functional theory in VASP, a plane-wave PAW code, using vdW-DF2, a nonlocal van der Waals functional, with spin. DFT starts from a learned potential's guess (PET-MAD or PET-OMat) where that lies near the starting structure, and from the starting structure too where the guess goes far. A few collinear magnetic orders are tried wherever a moment survives, and the relaxation keeps the starting symmetry unless such an order lowers it. All this is at 0 K, for perfectly ordered crystals, without zero-point energy, spin–orbit coupling or a Hubbard U. VASP gives the energies, forces and stresses, and our own optimiser moves the atoms and the cell, with the stress corrected for the finite cutoff."}, "values": {"volume_Å3_per_atom": 18.7, "density_g_per_cm3": 10.97, "formation_energy_eV_per_atom": -0.898, "band_gap_eV": 0.0, "magnetic_order": "none"}, "structure": {"cell": {"a": 4.213}, "sites": [["Lu", "1a", 0, 0, 0], ["Pd", "3c", 0, 0.5, 0.5]], "relaxed_in": "vdW-DF2", "starting_structure": "a measured one from the Crystallography Open Database", "before_relaxation": {"space_group": "Pm-3m", "cell": {"a": 4.029}, "sites": [["Lu", "1a", 0, 0, 0], ["Pd", "3c", 0, 0.5, 0.5]]}}, "measured": ["Measured at an unlisted temperature: a = 4.029 Å (Erdmann and Keller, Journal of Solid State Chemistry 7, 40, 1973; COD 1523562). The relaxed volume is 14.3% larger."], "notes_on_the_results": {"notes": ["Relaxed LuPd₃: space group Pm-3m, 4 atoms in the primitive cell, 18.70 Å³ per atom, 10.97 g/cm³", "Neighbours: Lu has 12 Pd at 2.98 Å [cuboctahedron]. Pd has 4 Lu at 2.98 Å and 8 Pd at 2.98 Å [cuboctahedron].", "Formation energy: −0.898 eV per atom, from hcp Lu (space group P6_3/mmc) and fcc Pd (space group Fm-3m, ferromagnetic in vdW-DF2, unlike the real metal).", "Magnetism: no moments. No lower state came from starting with parallel spins.", "Band gap (vdW-DF2): none, so it is a metal. The density of states at the Fermi level, averaged over about 0.1 eV, is 0.41 per eV per atom."]}, "run_times": {"this_calculation": ["VASP, vdW-DF2 single point, 3 runs (4 atoms, light settings): from 26 s (500 k-points) to 49 s (500 k-points, spin-polarised) on 16 vCPUs, summing to 1.7 min.", "The learned potential PET-OMat, finite-difference Hessian to precondition DFT's relaxation, 2 runs (4 atoms): 8 to 9 s each on 4 vCPUs (AMD EPYC).", "VASP, vdW-DF2 relaxation, 2 runs (4 atoms, 3 steps): 91 s (256 k-points) and 2.3 min (1,458 k-points) on 16 vCPUs.", "VASP, vdW-DF2 single point with band energies (4 atoms, 686 k-points, bands at 78 k-points): 41 s on 16 vCPUs (Intel Xeon).", "Together these used 1.7 vCPU-hours."]}}